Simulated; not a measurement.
{"formula": "Rb8Br5Cl3", "space_group": "R-3m", "property": "relaxed structure and formation energy", "method": {"name": "r²SCAN+rVV10", "program": "dft"}, "notes": ["A learned potential took the relaxation's first steps, and DFT finished it. No distortion of lower symmetry was looked for, except any that an order of spins or orbitals brings, so the crystal may be unstable against one.", "The hull is built from a list of measured and predicted phases of these elements, in the same method. Most of those were relaxed by a learned potential and then loosely by DFT, which in a few left the potential's cell as it was.", "A label such as Rb1 counts that element's sites, in the structure's order.", "The formation energy is relative to bcc Rb, solid Br₂ and Cl₂ molecules.", "Our list of phases has no other structure of this formula, so none was compared.", "The gap of a halide in r²SCAN+rVV10 is typically 25 to 35% too narrow, by our tests."], "structure": {"cell": {"a": 9.524, "c": 23.336}, "sites": [["Rb", "6c", 0, 0, 0.254], ["Rb", "18h", 0.1639, 0.8361, 0.5861], ["Br", "3a", 0, 0, 0], ["Br", "3b", 0, 0, 0.5], ["Br", "9d", 0.5, 0, 0.5], ["Cl", "9e", 0.5, 0, 0]], "relaxed_in": "r²SCAN+rVV10", "before_relaxation": {"source": "a calculated one from the Alexandria database", "space_group": "R-3m", "cell": {"a": 9.72, "c": 24.066}, "sites": [["Rb", "6c", 0, 0, 0.2542], ["Rb", "18h", 0.1639, 0.8361, 0.5863], ["Br", "3a", 0, 0, 0], ["Br", "3b", 0, 0, 0.5], ["Br", "9d", 0.5, 0, 0.5], ["Cl", "9e", 0.5, 0, 0]]}}, "values": {"formation_energy_eV_per_atom": -2.089, "energy_above_hull_meV_per_atom": 8, "cohesive_energy_eV_per_atom": 3.21, "band_gap_eV": 4.97, "gap_is_direct": true, "least_direct_gap_eV": 4.97, "density_g_per_cm3": 3.23, "volume_Å3_per_atom": 38.19, "magnetic_order": "none", "dimensions_of_bonding": 3, "is_polar": false, "nearest_neighbours_Å": {"Rb–Cl": 3.31, "Rb–Br": 3.37}, "neighbours": {"Rb1": "3 Cl at 3.31 Å and 3 Br at 3.42 Å [RbCl₃Br₃ octahedron]", "Rb2": "2 Cl at 3.31 Å and 4 Br (2 at 3.37 and 2 at 3.42 Å) [RbCl₂Br₄ octahedron]", "Br1": "6 Rb at 3.37 Å", "Br2": "6 Rb at 3.37 Å", "Br3": "6 Rb at 3.42 Å", "Cl": "6 Rb at 3.31 Å"}, "lowest_mixture_of_other_formulas": [{"formula": "RbBr", "space_group": "Pm-3m", "share_of_atoms": 0.625, "formation_energy_eV_per_atom": -1.985, "structure_is_from": "the Materials Project"}, {"formula": "RbCl", "space_group": "Pm-3m", "share_of_atoms": 0.375, "formation_energy_eV_per_atom": -2.282, "structure_is_from": "the Materials Project"}], "energy_above_that_mixture_meV_per_atom": 8}, "notes_on_the_results": {"notes": ["The RbBr in the mixture lies 3 meV per atom below its usual form, which is in space group Fm-3m (COD 9009737).", "The RbCl in the mixture lies 5 meV per atom below its usual form, which is in space group Fm-3m (COD 9009736).", "The relaxed crystal is itself among the listed phases, one from Alexandria.", "No moments survive from a start with parallel spins.", "The band gap is direct, at Γ."], "on_the_method": {"known_error": "On compounds with a large volume per atom in our tests, it missed measured formation enthalpies by 0.06 eV per atom and volumes by 1.7% on average. Its competing phases and elements may have used any of our builds. Put on one zero, their energies agreed within 0.13 meV per atom in nine of ten, but about one magnetic run in fifty ended in another state."}}, "run_times": {"relaxation_and_ground_state": ["The learned potential PET-MAD, first guess at the structure, which DFT may not use (16 atoms): 13 s on 4 vCPUs (AMD EPYC).", "r²SCAN+rVV10 single point (16 atoms, 16 k-points, spin-polarised): 23 s on 4 vCPUs (Intel Xeon).", "r²SCAN+rVV10 relaxation, 2 runs (16 atoms): 6 s (16 k-points, 5 steps) and 8 s (4×4×4 k-mesh, 2 steps) on 16 vCPUs (AMD EPYC).", "r²SCAN+rVV10 single point with band energies (16 atoms, 16 k-points, bands at 32 k-points): 6 s on 16 vCPUs (AMD EPYC).", "r²SCAN+rVV10 single point with band energies (16 atoms, 16 k-points, bands at 5 k-points): 10 s on 4 vCPUs (AMD EPYC).", "Together these used 8.4 vCPU-minutes."]}}